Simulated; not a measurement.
{"formula": "LiBaZr2F11", "space_group": "I4/m", "property": "Bader charges", "method": {"name": "r²SCAN, with Bader's analysis of the density", "program": "our DFT code", "known_error": "In our tests on over 100 crystals, our DFT code's and VASP's mean charges of an element differed by 0.01 e in the median, and by about 0.3 e at most, in perchlorates, where our DFT code's match a calculation with all the electrons."}, "notes": ["A Bader charge is not an oxidation state: in a salt it's usually smaller, and in an alloy it also counts how the atoms share the space.", "Our own script averages the atoms' charges, and gives any maximum of the density on a bond between two like atoms of a non-metal or metalloid to those atoms.", "The remaining notes are on the crystal's structure and ground state.", "The gap of a halide in r²SCAN is typically 25 to 35% too narrow, by our tests."], "structure": {"cell": {"a": 8.182, "c": 11.259}, "sites": [["Li", "4d", 0, 0.5, 0.25], ["Ba", "4e", 0, 0, 0.1943], ["Zr", "8h", 0.2145, 0.3618, 0], ["F", "4c", 0, 0.5, 0], ["F", "8h", 0.118, 0.8116, 0], ["F", "16i", 0.0726, 0.2062, 0.3951], ["F", "16i", 0.1104, 0.3246, 0.1642]], "relaxed_in": "r²SCAN", "starting_structure": "a measured one from the Crystallography Open Database"}, "values": {"mean_charges_e": {"Li": 0.92, "Ba": 1.79, "Zr": 2.9, "F": -0.77}, "mean_basin_volumes_Å3": {"Li": 3.3, "Ba": 23.7, "Zr": 9.2, "F": 13.0}}, "ground_state": {"method": "r²SCAN", "program": "our DFT code", "energy_above_hull_meV_per_atom": 0, "magnetic_order": "none"}, "run_times": {"this_property": ["Our DFT code, r²SCAN single point with Bader charges (30 atoms, 5×5×5 k-mesh): 11 s on 16 vCPUs (AMD EPYC)."]}}